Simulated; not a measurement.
{"formula": "Sc2Pt3In2", "space_group": "C2/m", "property": "orbital make-up of the electronic states", "method": {"name": "r²SCAN, with Löwdin's projections of the states", "program": "our DFT code", "known_error": "In our tests on 61 crystals, our DFT code and VASP agreed within 0.05 eV on a centre and 1 point on a share nine times in ten, but another choice of orbitals often changes a share by 10 to 60% of itself, and typically moves a centre by 0.1 eV, or by 0.3 for an early metal's d and 0.7 for a metal's p."}, "notes": ["Our DFT code projects the states on free atoms' orbitals, made orthogonal by Löwdin's method, and our own script averages over energy, so counts and shares are approximate.", "A shell's centre is the mean energy of the middle 80% of its filled states, over all its element's atoms, and its marks are the means around their 10% and 90% points. Its count includes its share of the bonds, so a formally empty shell has one too.", "Energies are from the Fermi level, and states are counted down to −12 eV, or −17 for Sc 3d, In 5s and In 5p. A shell may have gaps between its marks, so its centre is a mean and needn't be a level. Weight in a distant band can pull a mark far out, and the centre too.", "Densities of states are of both spins, and are converged to about 5%, except beside narrow peaks and in dips. Those at the Fermi level are averaged over about 0.1 eV, so beside a steep edge they take in its tail.", "The rest of the states lies in shells that aren't named, such as most elements' outer s, or in no orbital, as between the atoms. Most metals' empty p shells aren't projected on, so their neighbours' counts and shares take in part of that weight.", "The d shell of Sc is wide enough to take in part of the neighbours' states, so its weight in the filled states and at the Fermi level can be too high.", "These states are calculated without spin–orbit coupling, which would split In 5p and Pt 5d."], "values": {"filled_shells": {"Sc 3d": {"electrons_per_atom": 1.7, "centre_eV": -2.55, "lower_mark_eV": -4.9, "upper_mark_eV": -0.4}, "Pt 5d": {"electrons_per_atom": 9.0, "centre_eV": -3.57, "lower_mark_eV": -4.8, "upper_mark_eV": -2.3}, "In 5s": {"electrons_per_atom": 1.2, "centre_eV": -6.09, "lower_mark_eV": -8.9, "upper_mark_eV": -1.3}, "In 5p": {"electrons_per_atom": 2.2, "centre_eV": -3.65, "lower_mark_eV": -7.1, "upper_mark_eV": -0.5}}, "states_at_the_fermi_level_per_eV_per_atom": 0.48, "mean_states_per_eV_per_atom_in_ranges_from_the_fermi_level": {"−1.5 to 0 eV": 0.38, "−0.3 to 0 eV": 0.46, "0 to 0.3 eV": 0.57, "0 to 1.5 eV": 0.42}, "shares_at_the_fermi_level_percent": {"Sc 3d": 35, "In 5p": 24, "Pt 5d": 21, "In 5s": 4, "the rest": 16}, "states_at_the_fermi_level_per_eV_per_atom_of_its_element": {"Sc 3d": 0.58, "Pt 5d": 0.24, "In 5s": 0.068, "In 5p": 0.4}}, "structure": {"cell": {"a": 7.854, "b": 4.592, "c": 8.011, "beta": 107.18}, "sites": [["Sc", "4i", 0.1295, 0, 0.375], ["Pt", "2a", 0, 0, 0], ["Pt", "4i", 0.2318, 0, 0.7279], ["In", "4i", 0.3845, 0, 0.1381]], "relaxed_in": "r²SCAN", "starting_structure": "a calculated one from the Alexandria database"}, "ground_state": {"method": "r²SCAN", "program": "our DFT code", "energy_above_hull_meV_per_atom": 95, "magnetic_order": "none"}, "notes_on_the_results": {"notes": ["Within 1.5 eV of the Fermi level the density of states, per eV and atom and averaged over about 0.1 eV, is highest (0.95) at the upper end of that range. Within 1.5 eV of the Fermi level it is lowest (0.21) at +0.65 eV."]}, "run_times": {"this_property": ["Our DFT code, r²SCAN single point with density of states (7 atoms, 405 k-points, 2,601-point k-mesh for the density of states): 25 s on 16 vCPUs (AMD EPYC)."]}}